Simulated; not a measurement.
{"property": "binding of a point defect to a dislocation", "host": "AlAs", "host_structure": "zinc-blende", "dislocation": "30° Shockley partial", "burgers_vector": "1/6⟨112⟩, 2.32 Å long", "line": "⟨110⟩", "glide_plane": "{111}", "core": "Al core", "form": "glide set, with its core atoms paired along the line", "defect": "Si in place of As", "series": ["Substitutes for As, and its vacancy, at the 30° Shockley partial (Al core) in AlAs, by defect", "Si in place of As at the dislocations of AlAs, by dislocation"], "definition": "The defect's energy in the perfect crystal less that at its best place found at the core, each over the same cell without it, so that a positive value means attraction. The defect is defined by the atoms added and removed, and may take any shape. The main value has the Fermi level at the middle of each method's own gap, and on each side the charge that HSE06 makes stable there, among those found. The cores' own bands keep their filling.", "cell": "A periodic cell of 576 atoms, 16.1 Å long along the line, has two straight dislocations of opposite sign, joined by a ribbon of intrinsic stacking fault. Each lies 19 Å from the nearest other, and the cell was strained to cancel its mean stress, except along the line. The two cores are chemically unlike, and can carry opposite charges, which shifts each one's electrostatic potential. One dislocation takes the defect.", "method": "Plane-wave PAW DFT in our DFT code, at 0 K, with no vibrations or spin–orbit coupling. Every run has a cutoff of 330 eV (the middle of its fade, and below the program's default for many elements), with our DFT code's larger frozen core for As, and Gaussian smearing of 0.01 eV. r²SCAN relaxed the structures, at its own lattice. The values in HSE06 and a dielectric-dependent r²SCAN hybrid (12.1% exact exchange, which is 1/ε∞ in r²SCAN) are single points on those. Each supercell's energy follows our DFT code's search for lower electronic states, magnetic ones included. The reference is a perfect supercell of 576 atoms with the same length along the line. Forces are under 0.02 eV/Å, at the k-point (¼, ¼, ¼). Charged cells have Kumagai and Oba's correction, with r²SCAN's static permittivity (a mean of 10.3), and the two cells are aligned by the potential at the atoms farthest from the cores. A charge counts only where our own test finds its carriers bound to the defect, and not spread through the cell or along a core. A carrier that only a hybrid's own relaxation would trap is missed.", "search": "At the core the learned potential PET-MAD made 68 relaxations, from unlike sites and from random leaps. At each charge of the main search another learned potential relaxed 48 starts. DFT relaxed 34 structures: the lowest of those and some sites picked for their strain or bonding, and at other charges its own lowest and some with a bond opened. The perfect crystal was searched likewise, with 3 in DFT.", "known_errors": "This kind of calculation missed its small check against measurements. In Si, r²SCAN binds neutral O 44% and neutral B 90% more strongly than measured, and neutral Au 53% more weakly, though measurements average over sites. A weaker check of sites, mostly against images of nitride alloys, passed with 9 of 10: in eight cases in GaN, AlN and diamond (four from one experiment) r²SCAN puts the solute on the observed side of the core, as its size alone would, and in GaN it picks the dislocation that gathers more Al, but not the one that gathers more Mg. Binding energies in other hosts, and the charge levels, are unchecked. In 15 repeats, a cell with 1.8 times the atoms changed r²SCAN's binding by 0.025 eV (3%) on average, and by up to 0.08 eV (20%) for a charged dopant in GaAs. In 5, a longer line changed it by 0.016 eV (1%) on average. In 29 random cases, two searches from different seeds, one twice as wide and neither with exchanges of atoms, gave main values within 0.05 eV in 25. For a vacancy and an interstitial in SiC they differed by 0.6 and 0.7 eV (19 and 66%). In 6 cases the energy at some charge differed by over 0.1 eV, so the other charges and the levels are less sure. On 67 bindings in 14 semiconductors, r²SCAN in VASP differed by 0.024 eV (2%) on average, and at most by 0.18 eV (43%), for Cu in InP. That leaves out five in which VASP ended in another spin state, and those in which it gave no value. In 58 tests of r²SCAN, PBEsol and RPBE on small cells, these settings gave forces within 0.5% of those at 600 eV with the default cores.", "doubts": ["A charged defect's binding here includes the electrostatic potential of a charged line, which depends on the distance to the other core, and in a real crystal on its screening."], "charge": {"at_the_core": 1, "in_the_perfect_crystal": -1}, "binding_energy_eV": {"r²SCAN": 0.31, "HSE06": 0.42, "dielectric-dependent r²SCAN hybrid": 0.41}, "agreement": "All find attraction. They span 0.11 eV, or 29% of their mean size.", "by_charge": {"+3": {"r²SCAN at the core": "4 Al at 2.36–2.64 Å, 0.0 μB, but not stable while the clean core is neutral, so the core itself may hold these carriers", "r²SCAN in the perfect crystal": "not calculated"}, "+2": {"r²SCAN at the core": "4 Al at 2.35–2.53 Å, 1.0 μB, but not stable while the clean core is neutral, so the core itself may hold these carriers", "r²SCAN in the perfect crystal": "not calculated"}, "+1": {"r²SCAN at the core": "4 Al at 2.35–2.51 Å, 0.0 μB", "r²SCAN in the perfect crystal": "leaves holes in a band"}, "0": {"r²SCAN at the core": "4 Al at 2.39–2.47 Å, 1.0 μB", "r²SCAN in the perfect crystal": "4 Al at 2.42–2.47 Å, 1.0 μB", "binding_eV": {"r²SCAN": 0.88, "HSE06": 0.93}}, "−1": {"r²SCAN at the core": "4 Al at 2.39–2.48 Å, 0.0 μB", "r²SCAN in the perfect crystal": "4 Al at 2.40 Å, 0.0 μB", "binding_eV": {"r²SCAN": 0.05, "HSE06": 0.05}}}, "charge_levels": {"about": "Transitions between the charges that count, in eV above the perfect crystal's valence edge, so with no shallow, hydrogen-like ones. HSE06 has only the charges that r²SCAN makes stable, or nearly so, in or near its gap, at the core or in the crystal. The core's are given only within the window in which the clean core stays neutral, as judged by the clean array's bands and by opening a bond to trap two carriers.", "r²SCAN": {"crystal's_gap": 1.81, "in_the_perfect_crystal": {"0/−1": 0.19}, "window": [0.69, 1.4], "at_the_core": {"+1/−1": 1.03}, "binding_eV_with_the_Fermi_level_at_the_window's_ends": [0.74, 0.05]}, "HSE06": {"crystal's_gap": 2.09, "in_the_perfect_crystal": {"0/−1": 0.29}, "window": [0.86, 1.83], "at_the_core": {"+1/−1": 1.23}, "binding_eV_with_the_Fermi_level_at_the_window's_ends": [0.79, 0.05]}}, "by_place": {"about": "r²SCAN's binding at each unlike place that it relaxed, with the charge −1 there and in the perfect crystal. It leaves out 2 where the defect didn't hold that charge or the other dislocation changed, which may be lower.", "columns": ["x from the core's middle (Å)", "y", "the clean site's volume (% over the crystal's)", "nearest atoms", "binding (eV)"], "rows": [[-0.4, -3.6, 4.3, "4 Al at 2.39–2.48 Å", 0.05], [-0.4, -3.7, 5.1, "4 Al at 2.39–2.47 Å", 0.03], [8.8, -10.4, 0.0, "4 Al at 2.40 Å", 0.02, "between the dislocations"], [2.0, -0.4, 8.7, "4 Al at 2.40–2.44 Å", -0.16], [-1.0, 6.2, -2.2, "4 Al at 2.37–2.39 Å", -0.21], [2.3, -0.5, 0.3, "4 Al at 2.39–2.41 Å", -0.24], [-2.1, -0.5, -0.8, "4 Al at 2.38–2.40 Å", -0.28]]}, "structures_in_r²SCAN": {"about": "Of the main states. Atoms are given in Å from the guest, with z along the line, and at the core y normal to {111}. The crystal's nearest neighbours are 2.46 Å apart. A Löwdin charge depends on its basis, and suits only a comparison of the two places.", "clean_core": {"period_ang": 8.03, "in_8.03_ang_of_line": {"rings_of_3_4_5_or_7_atoms": {"5": 3}, "atoms_without_their_four_usual_neighbours": {"Al bonded to 1 Al and 3 As": 2}}, "shortest_and_longest_bonds_ang": {"Al–As": [2.41, 2.56], "Al–Al": [2.59, 2.59]}, "least_and_greatest_bond_angle_deg": [87, 128]}, "at_the_core": {"ang_from_the_core's_middle": 2.2, "side": "away from the extra half-plane (stretched)", "clean_site's_Voronoi_volume_percent_over_the_crystal's": 0.3, "clean_site's_neighbours": {"Al": 4}, "electron's_potential_energy_at_the_clean_site_over_the_far_atoms'_eV": 0.3, "nearest_atoms": "4 Al at 2.35–2.51 Å", "ang_off_its_site": 0.25, "host_atoms_that_moved_over_0.3_bonds": 0, "Lowdin_charge_e": -0.42, "moment_added_to_the_cell_muB": 0.0, "charge_correction_eV": 0.08, "atoms": ["Si 0.00 0.00 0.00", "Al -2.01 1.09 0.54", "Al 1.23 0.88 -1.88", "Al -0.23 -2.41 -0.27", "Al 1.09 0.88 2.09", "As 0.94 -3.26 1.76", "As 0.09 -0.01 -3.97", "As 1.42 3.34 -1.64", "As 3.42 0.02 2.06", "As 3.51 0.01 -1.99", "Al -1.94 1.07 -3.38", "As -2.02 3.48 0.64", "As 0.95 -3.29 -2.26", "As -0.08 0.07 4.13", "As -2.59 -3.21 -0.65", "Al 0.32 4.20 0.41", "As -4.11 0.03 1.03", "As 1.39 3.32 2.40"]}, "in_the_perfect_crystal": {"nearest_atoms": "4 Al at 2.40 Å", "ang_off_its_site": 0.0, "host_atoms_that_moved_over_0.3_bonds": 0, "Lowdin_charge_e": -0.43, "moment_added_to_the_cell_muB": 0.0, "charge_correction_eV": 0.07, "atoms": ["Si 0.00 0.00 0.00", "Al -1.13 0.80 -1.96", "Al -1.13 0.80 1.96", "Al 2.26 0.80 0.00", "Al 0.00 -2.40 0.00", "As -0.01 0.01 -4.02", "As -0.01 0.01 4.02", "As 2.33 3.28 0.00", "As 3.49 0.01 -2.00", "As 1.16 -3.29 2.00", "As -2.32 -3.29 0.00", "As -3.48 0.01 -2.02", "As 1.16 -3.29 -2.00", "As -1.17 3.28 -2.02", "As -3.48 0.01 2.02", "As 3.49 0.01 2.01", "As -1.17 3.28 2.02"]}}, "run_times": ["r²SCAN relaxation of the host alone in the dipole's cell, with a search for lower electronic states, in our DFT code (576 atoms): 28 s on one H100.", "a search of a defect's sites and shapes, with the learned potential PET-MAD, 2 runs (576 atoms): 176 to 192 s each on 16 vCPUs (Intel Xeon).", "r²SCAN relaxation of the defect in the dipole's cell, with a search for lower electronic states, in our DFT code, 34 runs (576 atoms): 29 to 69 s each on one H100.", "relaxations with a learned potential, and not DFT, 8 runs (576 atoms): 2 to 14 s each on one shared H100.", "r²SCAN relaxation of the host after the guest has left, in the dipole's cell, with a search for lower electronic states, in our DFT code, 2 runs (576 atoms): 43 to 44 s each on one H100.", "HSE06 single point of the defect in the dipole's cell, with a search for lower electronic states, in our DFT code, 5 runs (576 atoms): 48 to 51 s each on one H100.", "HSE06 single point of the host alone in the dipole's cell, with a search for lower electronic states, in our DFT code (576 atoms): 48 s on one H100.", "r²SCAN relaxation of carriers that the clean core traps, in the dipole's cell, with a search for lower electronic states, in our DFT code, 2 runs (576 atoms): 27 to 141 s each on one H100.", "HSE06 single point of carriers that the clean core traps, in the dipole's cell, with a search for lower electronic states, in our DFT code (576 atoms): 49 s on one H100.", "dielectric-dependent r²SCAN hybrid single point of the defect in the dipole's cell, with a search for lower electronic states, in our DFT code (576 atoms): 68 s on one H100.", "dielectric-dependent r²SCAN hybrid single point of the host alone in the dipole's cell, with a search for lower electronic states, in our DFT code (576 atoms): 67 s on one H100.", "r²SCAN relaxation of the host alone in the perfect supercell, with a search for lower electronic states, in our DFT code (576 atoms): 24 s on one H100.", "r²SCAN relaxation of the defect in the perfect supercell, with a search for lower electronic states, in our DFT code, 3 runs (576 atoms): 26 to 108 s each on one H100.", "HSE06 single point of the defect in the perfect supercell, with a search for lower electronic states, in our DFT code, 2 runs (576 atoms): 49 to 60 s each on one H100.", "HSE06 single point of the host alone in the perfect supercell, with a search for lower electronic states, in our DFT code (576 atoms): 50 s on one H100.", "dielectric-dependent r²SCAN hybrid single point of the defect in the perfect supercell, with a search for lower electronic states, in our DFT code (576 atoms): 70 s on one H100.", "dielectric-dependent r²SCAN hybrid single point of the host alone in the perfect supercell, with a search for lower electronic states, in our DFT code (576 atoms): 72 s on one H100."]}